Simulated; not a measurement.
{"material": "amorphous Al₆₆Mg₂₂Zr₁₂ oxide", "nominal_atomic_percent": {"Al": 26.94, "Mg": 8.98, "O": 59.18, "Zr": 4.9}, "how_its_cells_were_made": "The learned potential PET-MAD-S 1.6 cooled 6 melts of about 100 atoms (starting temperature 3100 to 3600 K) at 68 to 78 K/ps, with its pressure corrected to DFT's, to 45% of their starting temperature, and then to 300 K in a few ps. VASP, in r²SCAN+rVV10 without spin, then relaxed each glass's atoms and volume at 0 K. Springs kept the hot anions from pairing. So fast a quench leaves more disorder than a real glass has, and the composition may really crystallise or unmix.", "cell": "Number 6 of 6. One cell's values scatter about the glass's.", "atoms_in_the_cell": {"Al": 26, "Mg": 9, "O": 58, "Zr": 5}, "structure": {"method": "A learned potential's quench, last relaxed in r²SCAN+rVV10 by our DFT code.", "cubic_cell_side_angstrom": 10.386, "positions_angstrom": {"Al": [[2.27, 2.64, 4.14], [2.08, 2.24, 6.76], [4.16, 10.22, 6.36], [1.28, 1.93, 9.78], [2.75, 9.67, 3.7], [4.4, 3.27, 0.36], [6.25, 0.89, 4.24], [0.5, 4.51, 2.89], [8.49, 0.01, 8.2], [9.44, 8.05, 4.89], [1.13, 6.96, 3.69], [2.32, 5.23, 5.44], [9.06, 8.19, 0.08], [1.34, 8.65, 6.29], [0.94, 9.3, 9.24], [10.0, 2.03, 1.68], [7.5, 3.13, 5.49], [4.71, 6.23, 7.16], [7.81, 9.27, 2.72], [4.01, 6.42, 9.99], [0.62, 9.69, 1.84], [4.55, 7.08, 4.17], [6.41, 3.57, 8.34], [5.28, 3.76, 3.34], [6.37, 7.04, 1.19], [1.58, 6.35, 8.07]], "Mg": [[4.31, 9.22, 1.58], [3.39, 5.42, 2.31], [4.75, 2.95, 6.3], [2.5, 1.48, 1.86], [6.83, 8.45, 5.75], [9.72, 5.6, 5.98], [8.69, 4.68, 0.41], [3.77, 0.76, 9.1], [0.91, 6.6, 0.53]], "O": [[7.13, 5.5, 1.36], [0.87, 8.53, 0.43], [1.4, 8.14, 7.95], [10.14, 0.7, 3.1], [1.05, 2.87, 2.63], [8.95, 3.83, 6.18], [2.56, 9.95, 1.86], [6.55, 0.17, 2.59], [7.32, 0.43, 9.46], [3.63, 1.45, 7.0], [7.0, 4.25, 4.21], [4.12, 4.94, 0.5], [5.02, 7.05, 8.68], [0.27, 5.28, 7.67], [2.73, 9.44, 5.6], [8.23, 6.88, 5.47], [1.81, 0.37, 8.93], [2.91, 6.03, 6.91], [8.29, 2.08, 1.35], [0.81, 4.85, 4.59], [9.68, 6.95, 3.42], [1.45, 5.86, 2.2], [7.87, 1.59, 4.7], [0.68, 7.19, 5.52], [5.19, 4.59, 7.51], [1.32, 2.8, 8.18], [8.29, 9.36, 4.41], [5.04, 10.3, 0.12], [9.49, 6.49, 0.03], [1.16, 8.73, 3.42], [4.18, 8.61, 3.43], [5.16, 5.67, 3.25], [4.44, 9.62, 7.96], [6.6, 2.6, 6.9], [9.29, 1.37, 7.42], [2.87, 3.56, 5.73], [5.6, 10.12, 5.37], [5.27, 7.14, 5.77], [0.67, 0.9, 0.81], [10.2, 9.45, 5.95], [10.3, 3.1, 10.26], [9.14, 9.2, 1.59], [7.23, 8.05, 0.02], [7.34, 9.21, 7.5], [2.95, 1.07, 3.8], [5.42, 2.82, 1.75], [3.41, 3.7, 3.2], [6.94, 7.72, 2.74], [9.55, 9.31, 9.1], [5.53, 2.62, 9.56], [1.02, 1.91, 5.4], [9.25, 4.48, 2.4], [5.37, 2.4, 4.5], [4.67, 7.45, 0.87], [2.98, 2.25, 0.09], [2.31, 6.31, 9.63], [2.86, 6.42, 4.24], [7.97, 4.01, 9.02]], "Zr": [[9.69, 0.8, 5.03], [9.67, 3.38, 8.07], [7.89, 5.8, 3.25], [6.62, 1.37, 0.75], [6.02, 9.08, 9.04]]}}, "density": {"method": "The volume that VASP's r²SCAN+rVV10 gave after the learned potential's quench.", "known_error": "It was 4% from the measured density (root mean square) in 45 oxide glasses and dense films.", "g_per_cm3": 3.42}, "thermal_conductivity": {"method": "Calculated by the harmonic theory of Allen and Feldman, in r²SCAN+rVV10 without spin, by our plane-wave PAW DFT code. That relaxed the cell's atoms again at its volume, to 0.003 eV/Å, and found its force constants by perturbation theory, at 500 eV and Γ. They were interpolated to 4×4×4 wavevectors, with the long-ranged forces of the Born charges. A mode's diffusivity sums its couplings to the others by the heat flux, and we gave that sum's delta function a Gaussian's standard deviation of 1.4 meV, which is four spacings of the lower half of the modes. The modes have Bose–Einstein statistics, and the structure is frozen at every temperature. Anharmonicity, the long free paths of sound waves, any electrons' heat and a film's interfaces are left out.", "known_error": "It usually reads low, and it failed its check on films. For about 55 bulk oxide glasses at room temperature, it gave a median 0.8 of the measured value, and 0.65 to 1.1 for eight in ten. About a quarter of those were measured as diffusivities, which we multiplied by our own heat capacities. For 19 oxide and nitride films the median was 0.8 too, but that range was 0.5 to 1.6, and it predicted the changes between one laboratory's films no better than assuming none. In–Zn and In–Ga–Zn oxides read 0.45 to 0.75, and no oxide of Hf or Zr could be checked. Other temperatures are nearly unchecked, and the cold values can be much lower still, as Si₃N₄'s was at 100 K.", "at_300_k_w_per_m_k": 1.32, "along_x_y_and_z_at_300_k_w_per_m_k": [1.32, 1.32, 1.32], "by_temperature_w_per_m_k": {"100 K": 0.54, "150 K": 0.833, "200 K": 1.05, "250 K": 1.21, "300 K": 1.32, "400 K": 1.46, "500 K": 1.55, "600 K": 1.6}}, "dielectric_response": {"method": "Perturbation theory in r²SCAN+rVV10 by our DFT code, on a shifted 2×2×2 mesh, with the ions' part from the harmonic modes at Γ. One soft mode can dominate that part in a cell.", "known_error": "These weren't themselves checked against measurements. In 356 oxide cells both constants were a median 2% above those of a method in VASP, whose static constant erred by about 25% against measured oxides. That one was 1.6 to 1.8 times too high for five of nine films with much La or Zr, and only 0.4 to 0.6 of the four highest measured constants, those of Nb₂O₅, SrTa₂O₆, LaLuO₃ and a bismuth borate.", "electronic_dielectric_constant": 3.03, "static_dielectric_constant": 11.4, "mean_born_charges_e": {"Al": 2.77, "Mg": 2.01, "O": -1.94, "Zr": 4.47}}, "run_times": ["r²SCAN+rVV10 relaxation, perturbation theory with a field and Allen–Feldman sums in our DFT code (98 atoms): 333 s on 16 vCPUs (AMD EPYC)."]}